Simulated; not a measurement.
{"formula": "SrMgF4", "space_group": "Cmcm", "property": "effective masses", "method": {"name": "r²SCAN without spin–orbit coupling or phonons, as the bare bands' conductivity masses, averaged over each edge's carriers at 300 K", "program": "The DFT code and BoltzTraP2 26.3.1", "known_error": "We have no test on bands as narrow as its holes', whose masses depend strongly on the functional, and whose real carriers often hop as small polarons, while in our tests the electrons' masses of 12 semiconductors were 8% off HSE06's."}, "notes": ["A carrier's mass is the harmonic mean over directions.", "The distance to the next band is the least at one k-point, among the states within 0.1 eV of the edge.", "Values are capped at 50 mₑ. A heavier mass is only rough, and the interpolation's noise can make it far too light.", "Coordinates of k are in the reciprocal axes of the conventional cell.", "The remaining notes are on the crystal's structure and ground state.", "A real form can lie above another if it is made at high pressure or temperature. DFT can also misrank two forms, as r²SCAN puts rutile above anatase, and hcp Co above bcc.", "The gap of a halide in r²SCAN is typically 25 to 35% too narrow, by our tests."], "caution": "The crystal's structure or ground state is in some doubt; see the notes after the results.", "structure": {"cell": {"a": 4.031, "b": 14.581, "c": 5.511}, "sites": [["Sr", "4c", 0, 0.3358, 0.25], ["Mg", "4c", 0, 0.0904, 0.25], ["F", "4a", 0, 0, 0], ["F", "4c", 0, 0.6, 0.25], ["F", "8f", 0, 0.1873, 0.0014]], "relaxed_in": "r²SCAN", "starting_structure": "a calculated one from the Materials Project"}, "values": {"electron_mass_mₑ": 0.59, "electron_masses_by_direction_mₑ": {"along b": 0.54, "along c": 0.61, "along a": 0.63}, "electron_density_of_states_mass_mₑ": 0.58, "effective_density_of_conduction_states_at_300_K_per_cm3": 1.1e+19, "conduction_bottom_at": "Γ", "distance_to_the_next_conduction_band_eV": 2.22, "hole_mass_mₑ": 8.6, "hole_masses_by_direction_mₑ": {"along a": 3.4, "along c": 22, "along b": "over 50"}, "hole_density_of_states_mass_mₑ": 17, "effective_density_of_valence_states_at_300_K_per_cm3": 1.8e+21, "valence_top_at": "near k = (0.5, 0.08, 0.25)", "distance_to_the_next_valence_band_eV": 0.0}, "ground_state": {"method": "r²SCAN", "program": "dft", "energy_above_hull_meV_per_atom": 54, "magnetic_order": "none"}, "notes_on_the_results": {"notes": ["Holes, whose edge lies at a point near k = (0.5, 0.08, 0.25): 3.38 mₑ along a, 21.7 along c and 190 along b, with a harmonic mean of 8.64. Their density-of-states mass, with all bands and valleys, is 17.4 mₑ. At the edge's own wavevector, the next band lies 0.09 eV lower. Among the states within 0.1 eV of the edge, that vertical distance falls to zero.", "The remaining notes are on the crystal's structure and ground state.", "Another structure of this formula, a measured one (COD 2012071) in space group P2_1, lies 38 meV per atom below the crystal."]}, "run_times": {"this_property": ["r²SCAN single point with band energies, 3 runs (12 atoms, 60 k-points): from 4 s (bands at 1 k-point) to 9 s (bands at 91 k-points) on 4 vCPUs (AMD EPYC), summing to 22 s.", "r²SCAN single point with band energies, 3 runs (12 atoms, 60 k-points): from 7 s (bands at 271 k-points) to 12 s (bands at 320 k-points) on 16 vCPUs (AMD EPYC), summing to 27 s.", "BoltzTraP2, band interpolation and Boltzmann transport (12 atoms, 7 bands, 392 irreducible k-points): 7 s on 4 vCPUs (AMD EPYC).", "Together these used 9.1 vCPU-minutes."]}}